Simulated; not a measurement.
{"formula": "Ba3Ag4In4", "space_group": "Immm", "property": "orbital make-up of the electronic states", "method": {"name": "r²SCAN, with Löwdin's projections of the states", "program": "our DFT code", "known_error": "In our tests on 61 crystals, our DFT code and VASP agreed within 0.05 eV on a centre and 1 point on a share nine times in ten, but another choice of orbitals often changes a share by 10 to 60% of itself, and typically moves a centre by 0.1 eV, or by 0.3 for an early metal's d and 0.7 for a metal's p."}, "notes": ["Our DFT code projects the states on free atoms' orbitals, made orthogonal by Löwdin's method, and our own script averages over energy, so counts and shares are approximate.", "A shell's centre is the mean energy of the middle 80% of its filled states, over all its element's atoms, and its marks are the means around their 10% and 90% points. Its count includes its share of the bonds, so a formally empty shell has one too.", "Energies are from the Fermi level, and states are counted down to −12 eV, or −17 for Ba 5p, In 5s and In 5p. A shell may have gaps between its marks, so its centre is a mean and needn't be a level. Weight in a distant band can pull a mark far out, and the centre too.", "Densities of states are of both spins, and are converged to about 5%, except beside narrow peaks and in dips. Those at the Fermi level are averaged over about 0.1 eV, so beside a steep edge they take in its tail.", "The rest of the states lies in shells that aren't named, such as most elements' outer s, or in no orbital, as between the atoms. Most metals' empty p shells aren't projected on, so their neighbours' counts and shares take in part of that weight.", "The empty d shell of Ba is projected on for the shares, and not for the counts.", "The d shell of Ba is wide enough to take in part of the neighbours' states, so its weight at the Fermi level can be too high.", "These states are calculated without spin–orbit coupling, which would split Ba 5p and In 5p."], "structure": {"cell": {"a": 4.657, "b": 4.826, "c": 29.339}, "sites": [["Ba", "2a", 0, 0, 0], ["Ba", "4j", 0.5, 0, 0.3507], ["Ag", "4i", 0, 0, 0.4517], ["Ag", "4j", 0.5, 0, 0.1941], ["In", "4i", 0, 0, 0.2508], ["In", "4j", 0.5, 0, 0.0978]], "relaxed_in": "r²SCAN", "starting_structure": "a calculated one from the Alexandria database"}, "values": {"filled_shells": {"Ba 5p": {"electrons_per_atom": 6.0, "centre_eV": -13.93, "lower_mark_eV": -14.1, "upper_mark_eV": -13.8}, "Ag 4d": {"electrons_per_atom": 9.8, "centre_eV": -4.93, "lower_mark_eV": -5.5, "upper_mark_eV": -4.3}, "In 5s": {"electrons_per_atom": 1.5, "centre_eV": -5.25, "lower_mark_eV": -7.2, "upper_mark_eV": -1.8}, "In 5p": {"electrons_per_atom": 2.6, "centre_eV": -1.84, "lower_mark_eV": -6.1, "upper_mark_eV": -0.2}}, "states_at_the_fermi_level_per_eV_per_atom": 0.71, "mean_states_per_eV_per_atom_in_ranges_from_the_fermi_level": {"−1.5 to 0 eV": 0.5, "−0.3 to 0 eV": 0.66, "0 to 0.3 eV": 0.67, "0 to 1.5 eV": 0.58}, "shares_at_the_fermi_level_percent": {"In 5p": 53, "Ba 5d": 30, "Ag 4d": 3, "In 5s": 3, "the rest": 12}, "states_at_the_fermi_level_per_eV_per_atom_of_its_element": {"Ba 5d": 0.78, "Ag 4d": 0.059, "In 5s": 0.056, "In 5p": 1.03}}, "ground_state": {"method": "r²SCAN", "program": "our DFT code", "energy_above_hull_meV_per_atom": 67, "magnetic_order": "none"}, "notes_on_the_results": {"notes": ["Within 1.5 eV of the Fermi level the density of states, per eV and atom and averaged over about 0.1 eV, is highest (0.77) at +0.75 eV. It stays above half of that from −1.18 to +1.33 eV. Within 1.5 eV of the Fermi level it is lowest (0.33) at the lower end of that range."]}, "run_times": {"this_property": ["Our DFT code, r²SCAN single point with density of states, 2 runs (11 atoms, 8×8×8 k-mesh, 14×14×14 k-mesh for the density of states): 79 to 88 s each on 16 vCPUs (AMD EPYC).", "Of these, the runs added for the analysis of the shells (methods run: r²SCAN) used 21 vCPU-minutes.", "Of these, the runs added for the analysis of the Fermi level (methods run: r²SCAN) used 23 vCPU-minutes.", "A calculation may also rest on runs that weren't added for it."]}}